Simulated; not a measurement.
{"formula": "MgVB4", "space_group": "Immm", "property": "orbital make-up of the electronic states", "method": {"name": "r²SCAN, with Löwdin's projections of the states", "program": "our DFT code", "known_error": "In our tests on 61 crystals, our DFT code and VASP agreed within 0.05 eV on a centre and 1 point on a share nine times in ten, but another choice of orbitals often changes a share by 10 to 60% of itself, and typically moves a centre by 0.1 eV, or by 0.3 for an early metal's d and 0.7 for a metal's p."}, "notes": ["Our DFT code projects the states on free atoms' orbitals, made orthogonal by Löwdin's method, and our own script averages over energy, so counts and shares are approximate.", "A shell's centre is the mean energy of the middle 80% of its filled states, over all its element's atoms, and its marks are the means around their 10% and 90% points. Its count includes its share of the bonds, so a formally empty shell has one too.", "Energies are from the Fermi level, and states are counted down to −17 eV. A shell may have gaps between its marks, so its centre is a mean and needn't be a level. Weight in a distant band can pull a mark far out, and the centre too.", "Densities of states are of both spins, and are converged to about 5%, except beside narrow peaks and in dips. Those at the Fermi level are averaged over about 0.1 eV, so beside a steep edge they take in its tail.", "The rest of the states lies in shells that aren't named, such as most elements' outer s, or in no orbital, as between the atoms. Most metals' empty p shells aren't projected on, so their neighbours' counts and shares take in part of that weight.", "The remaining notes are on the crystal's structure and ground state.", "r²SCAN can give a metal moments that are too large, or that the real one lacks, and can choose the wrong order."], "values": {"filled_shells": {"V 3d": {"electrons_per_atom": 3.8, "centre_eV": -2.37, "lower_mark_eV": -6.5, "upper_mark_eV": -0.6}, "B 2p": {"electrons_per_atom": 2.8, "centre_eV": -4.59, "lower_mark_eV": -9.6, "upper_mark_eV": -1.4}}, "states_at_the_fermi_level_per_eV_per_atom": 0.083, "mean_states_per_eV_per_atom_in_ranges_from_the_fermi_level": {"−1.5 to 0 eV": 0.31, "−0.3 to 0 eV": 0.094, "0 to 0.3 eV": 0.095, "0 to 1.5 eV": 0.23}, "shares_at_the_fermi_level_percent": {"V 3d": 56, "B 2p": 41, "the rest": 3}, "states_at_the_fermi_level_per_eV_per_atom_of_its_element": {"V 3d": 0.28, "B 2p": 0.051}}, "structure": {"cell": {"a": 2.999, "b": 5.233, "c": 6.58}, "sites": [["Mg", "2a", 0, 0, 0], ["V", "2c", 0.5, 0.5, 0], ["B", "8l", 0, 0.3358, 0.2477]], "relaxed_in": "r²SCAN", "starting_structure": "a calculated one from the Open Quantum Materials Database"}, "ground_state": {"method": "r²SCAN", "program": "our DFT code", "energy_above_hull_meV_per_atom": 41, "magnetic_order": "antiferromagnetic"}, "notes_on_the_results": {"notes": ["Within 1.5 eV of the Fermi level the density of states, per eV and atom and averaged over about 0.1 eV, is highest (0.41) at −1.00 eV. Within 1.5 eV of the Fermi level it is lowest (0.082) at −0.05 eV.", "The remaining notes are on the crystal's structure and ground state.", "Another structure of this formula, one from OQMD in space group P6/mmm, lies 26 meV per atom below the crystal."]}, "run_times": {"this_property": ["Our DFT code, r²SCAN single point with density of states (24 atoms, 252 k-points, 1,430-point k-mesh for the density of states, spin-polarised): 83 s on 16 vCPUs (AMD EPYC)."]}}